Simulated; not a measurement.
{"formula": "Ca2Au2InAl3", "space_group": "Cm", "property": "optical response and colour of a metal", "method": {"name": "r²SCAN", "program": "dft", "known_error": "In our tests on 21 metals, its reflectance near 633 nm missed the measured one by 4 percentage points in the median, but by 19 to 28 in copper, TiN and AuAl₂, and in an earlier test by 38 in VN."}, "notes": ["The spectrum is that of independent particles, without local fields or spin–orbit coupling. The free electrons' damping isn't calculated, but taken as 0.1 eV. The transitions between bands are smeared by 0.1 eV, and their lifetimes, which would smooth peaks and dips, are left out.", "A reflectance is a flat surface's at normal incidence, and the colour is that of its mirror reflection in daylight. They and ε are means over polarisations. The film is free-standing and has that mean ε, and the sunlight is AM1.5G. The sphere is far smaller than the wavelength, and a value for a range is a mean over photon energy.", "r²SCAN puts the filled d bands of Au too high, so any transitions from them begin too low, in a true metal by some tenths of an eV.", "The lowest plasmon is taken as the first energy at which ε₁ rises through zero with an ε₂ under 2, or under 5 if that zero is sharp. The strongest peak of energy loss can lie far higher. Over 8 eV ε₁ often grazes zero, so the plasmon can be many eV wide, and another zero could have counted. Its energy hasn't been tested against measurement."], "values": {"unscreened_plasma_energy_of_free_electrons_eV": 4.48, "least_unscreened_plasma_energy_over_polarisations_eV": 3.93, "polarisation_of_plasmon_and_onset": "in the direction in which the crystal conducts best", "lowest_plasmon_eV": 12.78, "interband_onset_eV": null, "reflectance_percent": {"450 nm": 59, "550 nm": 53, "633 nm": 55, "650 nm": 55}, "permittivity_at_633_nm": {"ε1": 0.15, "ε2": 23}, "interband_ε2": {"0.5 eV": 35, "0.75 eV": 29, "1 eV": 19, "1.25 eV": 18, "1.5 eV": 19, "2 eV": 22, "3 eV": 15, "5 eV": 4.7}, "colour_CIELAB": {"L*": 78, "a*": 2, "b*": -4, "C*": 5}, "sunlight_absorbed_by_an_opaque_piece_percent": 42, "daylight_through_a_10_nm_film_percent": 21, "width_of_hyperbolic_range_eV": 0.0, "absorption_of_a_small_sphere_in_water_um2_per_um3": {"400 to 700 nm": 12, "700 to 1350 nm": 6.4}, "mean_interband_ε2_from_800_to_2500_nm": 23}, "structure": {"cell": {"a": 10.521, "b": 4.41, "c": 7.193, "beta": 90.42}, "sites": [["Ca", "2a", 0, 0, 0], ["Ca", "2a", 0.1455, 0, 0.515], ["Au", "2a", 0.2794, 0, 0.004], ["Au", "2a", 0.8548, 0, 0.5289], ["In", "2a", 0.4459, 0, 0.3125], ["Al", "2a", 0.4298, 0, 0.709], ["Al", "2a", 0.71, 0, 0.8217], ["Al", "2a", 0.7238, 0, 0.2065]], "relaxed_in": "r²SCAN", "starting_structure": "a calculated one from the Open Quantum Materials Database"}, "ground_state": {"method": "r²SCAN", "program": "dft", "energy_above_hull_meV_per_atom": 33, "magnetic_order": "none"}, "notes_on_the_results": {"notes": ["The free electrons' plasma energy is 4.48 eV (5.2 along b, 4.2 along c and 3.9 along a). The plasmon is given for light polarised in the direction in which the crystal conducts best. That polarisation's ε₁ first rises through zero at 1.46 eV, but with an ε₂ of 11 that is too damped to count as a plasmon. The lowest zero that is sharp, or has little loss, is the plasmon at 12.78 eV.", "Up to 8 eV, the mean ε₂ of the transitions between bands has a local peak of 25 at 1.8 eV. For light polarised in the direction in which the crystal conducts best, the ε₂ of the transitions between bands is already over 1 at 0.3 eV, the lowest energy that is looked at, so no onset is given. A clear window, in which it stays under 1 just above the plasmon, is looked for only where the plasmon lies under 5 eV.", "At 633 nm, by axis, ε is −5.3 + 23i at 5° from c, −0.38 + 31i nearly perpendicular to the bc plane and 6.2 + 14i along b. Depending on the polarisation, the reflectance runs from 42 to 61%, a contrast of 18 points by the unrounded values.", "The absorption of a small sphere of it in water has no strong, clear peak between 0.5 and 5 eV, but rises to 111 μm² per μm³ by 5 eV. The sphere's plasmon needs ε₁ near −3.5 and a small ε₂.", "From 1.75 eV to 2.70 eV, ε₁ is negative for one polarisation and positive for another, and that is the widest of several such stretches. But to count as hyperbolic it has to be larger in size than ε₂ in both, and no such range is 0.05 eV wide. Within that stretch it comes nearest at 2.45 eV, where ε is −6.8 + 25i at 9° from a and 5.6 + 20i along b."]}, "run_times": {"this_property": ["r²SCAN single point with independent-particle optics (8 atoms, 360 k-points, 99 bands, k·p interpolation between the k-points): 2.6 min on 4 vCPUs (AMD EPYC)."]}}